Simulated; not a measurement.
{"formula": "La3Co2Ga9", "space_group": "Immm", "property": "Bader charges", "method": {"name": "r²SCAN, with Bader's analysis of the density", "program": "our DFT code", "known_error": "In our tests on over 100 crystals, our DFT code's and VASP's mean charges of an element differed by 0.01 e in the median, and by about 0.3 e at most, in perchlorates, where our DFT code's match a calculation with all the electrons."}, "notes": ["Sites are numbered by element in the order of the structure's list, and are given only where an element's atoms differ by 0.05 e or more.", "A Bader charge is not an oxidation state: in a salt it's usually smaller, and in an alloy it also counts how the atoms share the space.", "Our own script averages the atoms' charges, and gives any maximum of the density on a bond between two like atoms of a non-metal or metalloid to those atoms.", "Electrons between the atoms, as in an electride, count as an atom's unless the density has a maximum there.", "The remaining notes are on the crystal's structure and ground state.", "r²SCAN puts the magnetic metals Cr, Fe and Co too low in energy beside many of their compounds, so one that has been made can seem unstable, most of all where that element is among its competing phases.", "A non-collinear magnetic order, of which none was calculated, may be lower.", "r²SCAN can give a metal moments that are too large, or that the real one lacks, and can choose the wrong order."], "values": {"mean_charges_e": {"La": 1.36, "Co": -0.26, "Ga": -0.39}, "charges_of_unlike_sites_e": {"Ga1": -0.21, "Ga2": -0.4, "Ga3": -0.44}, "mean_basin_volumes_Å3": {"La": 21.6, "Co": 15.7, "Ga": 18.9}}, "structure": {"cell": {"a": 4.333, "b": 9.634, "c": 12.769}, "sites": [["La", "2a", 0, 0, 0], ["La", "4i", 0, 0, 0.3056], ["Co", "4h", 0, 0.1914, 0.5], ["Ga", "2d", 0.5, 0, 0.5], ["Ga", "8l", 0, 0.2822, 0.1316], ["Ga", "8l", 0, 0.3582, 0.3472]], "relaxed_in": "r²SCAN", "starting_structure": "a calculated one from the Alexandria database"}, "ground_state": {"method": "r²SCAN", "program": "our DFT code", "energy_above_hull_meV_per_atom": 90, "magnetic_order": "antiferromagnetic"}, "run_times": {"this_property": ["Our DFT code, r²SCAN single point with Bader charges (28 atoms, 225 k-points, spin-polarised): 3.7 min on 16 vCPUs (Intel Xeon)."]}}